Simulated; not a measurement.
{"fragment": "N2O", "formula": "N2O", "covered_by": "(CH3)3CN*, 5 in the cell, or 2.9 a nm²", "face": "Mo(110)", "about": "Part of a network of reactions for the thermal atomic layer deposition of Mo on itself. The slab was cut from the crystal at rev-vdW-DF2's lattice (a = 3.149 Å), and is 6.7 Å thick, with its lowest 50% of atoms held. In rev-vdW-DF2's tests of this slab with Cl, CO and an adatom, a finer k-mesh than the energies' moved an energy of adsorption by up to 0.03 eV (1.5%), a wider cell (where the site was the same) by 0.02 eV (0.8%), and more held layers by 0.02 eV (0.9%), where the percentages are of those energies' mean size. ", "method": "Plane-wave PAW DFT in our DFT code. rev-vdW-DF2 made the structures and vibrations, from starts that learned potentials proposed, and r²SCAN+rVV10, optB88-vdW and RPBE are single points on those structures. optB88-vdW is close kin to rev-vdW-DF2, so their agreement shows little. RPBE has no dispersion, so it binds large fragments too weakly, to the slab and to each other. A star marks what is adsorbed. Energies are electronic, with no zero-point energy unless they say so. PET-MAD ran with D3 dispersion. The slab is Mo100, with its lowest 50 atoms held, in a cell of 1.75 nm² by 27.5 Å, with a dipole correction. Its k-mesh is 2×2 shifted for structures and 3×3 for energies, which are extrapolated from a Gaussian smearing of 0.2 eV. Each energy had a search for lower electronic states. rev-vdW-DF2's also tested for a magnet, and the other methods have spin only where it found one. In a bond or a structure the slab's atoms are marked (s) and the layer's (l), and z is from the slab's highest atom under the layer alone. Atoms count as bonded within 1.22 times the sum of their covalent radii plus 0.1 Å, and hollows of different stacking aren't told apart. Wavenumbers are with the slab held still, so by the reduced mass the stretch of a bond to one of its atoms is too low, by up to about half where that atom is much the lighter. The layer is held still too, so the stretch of a heavy atom's bond to one of its light atoms can be several times too low. The layer's copies are spectators, and whatever the equation names is added to them. Every structure has that same count, which stay whole on the slab but are arranged anew, and its energy is taken against the layer alone, as its own search arranged it, which needn't be the lowest way. What is added can squeeze the spectators into the rest of a small cell, which can cost more than on a wide face at this coverage. Only a metal atom that is added, bare or in a complex, may bond to spectators, and not if one of its ligands is their like. Any other bond to one counts as another species, and so as another step. Whether such a layer would form, or last at a process's temperature, isn't tested here.", "the_layer_alone_in_rev-vdW-DF2": {"copies_by_their_bonds": {"N to 3 Mo": 5}}, "known_errors": ["Against 9 binding energies of H, O and small molecules on Ru, Rh and Ir, derived from measurements, the mean absolute error was 0.33 eV (29% of the mean size) in rev-vdW-DF2, 0.49 (43%) in r²SCAN+rVV10, 0.33 (29%) in optB88-vdW and 0.29 (25%) in RPBE. In rev-vdW-DF2, all of them were too strong. RPBE's error is mostly that of NH₃ and two alkanes, which it binds too weakly or not at all. In rev-vdW-DF2, 7 differences between them of over 0.2 eV (0.61 on average) were 25% off, and 100% had the right sign. So rev-vdW-DF2 missed our pass mark (0.2 eV and 25%, with differences under 50% off and 85% right in sign). Trends between faces are barely tested. No measured case had a halogen, a precursor or a large ligand, or was on Mo or a compound.", "That check is of clean faces. Among spectators only two values were checked, water's binding among O on Ru and CO's barrier to burning among O on Rh (with 0.44 of a layer, against the measured 0.5), and the mean absolute error was 0.18 eV (20% of the mean size) in rev-vdW-DF2, 0.33 (37%) in r²SCAN+rVV10, 0.18 (21%) in optB88-vdW and 0.27 (30%) in RPBE. These are too few for a pass.", "A lower arrangement may exist. A fragment that is no step's reactant has seldom had such a start.", "Of 161 random states and tops on covered faces, a search twice as long from another seed found one lower by over 0.1 eV for 29 (18%), by 1.12 eV at most, and only a higher one for 25. It found one for 1 of the 2 that had none.", "In 14 random cases with no spin in the narrower cells, VASP's r²SCAN+rVV10 gave the saddles' heights over their two ends within 0.008 eV of this program's on average (1.0% of their mean size), and 0.04 eV at worst."], "search": "The learned potential PET-MAD relaxed 56 starts, and then 32 changes to the lowest. The starts brought the free molecule down onto the layer or into a hole in it, or took its poses from the clean face, so a lower form may lie behind a barrier. Some were set aside, as it broke up (14 starts). Another learned potential relaxed the lowest again. DFT relaxed 5 of the proposed structures.", "reaction": "N2O(g) → N2O*", "its_energy_eV": {"covered": {"rev-vdW-DF2": -2.41, "r²SCAN+rVV10": -2.61, "optB88-vdW": -2.43, "RPBE": -1.23, "range": "1.38 eV, 64% of their mean size (0.20 eV without RPBE)", "signs": "agree"}}, "entrance": "PET-MAD pressed the molecule through the layer onto the slab and lifted it off in several ways, and DFT relaxed only the highest point of the lowest one or two, with the height of its centre held and springs that keep its bonds from stretching far, which can raise it. A point whose layer then moved by over 0.8 Å is passed over, so the easiest way in may be lower. It lay 2.3 Å from the slab, and at -0.16 eV against the free molecule in rev-vdW-DF2. So no clear barrier over the gas was seen, but the potential may hide one further in.", "in_rev-vdW-DF2": {"bonded": "N to 3 Mo (×2)", "bonds_to_the_slab_Å": {"N1–Mo(s)": [2.09, 2.1, 2.12], "N2–Mo(s)": [2.13, 2.39, 2.51]}, "own_bonds_Å": {"N1–N2": 1.45, "N2–O3": 1.26}, "bader_charge_e": -1.52, "bader_charges_e": {"N1": -0.89, "N2": -0.11, "O3": -0.52}, "work_function_eV": {"the_layer_alone": 3.5, "with_it": 3.73}, "wavenumbers_cm-1": "87 183 239 363 377 435 587 687 1249", "to_the_nearest_spectators_Å": ["O3–H(l) 2.38", "N1–H(l) 2.72", "N1–H(l) 3.10"], "structure_Å": "N1 0.00 0.00 1.13; N2 -1.06 0.88 1.58; O3 -1.18 1.10 2.81; Mo(s) -1.40 -0.97 -0.09; Mo(s) 1.40 -0.99 -0.08; Mo(s) 0.45 1.67 -0.09; Mo(s) -2.30 1.60 0.00; H(l) -3.50 1.46 3.20; H(l) 2.11 0.48 2.78; H(l) 1.44 -2.22 2.76"}, "notes": ["On the clean face it relaxed to N2* + O*.", "Some of the clean face's values are from a cell of another width."], "doubts": ["Some of these results are doubtful; see the notes after them."], "notes_on_the_results": {"doubts": ["In rev-vdW-DF2 3 of 5 starts of N2O* didn't stay as they were. The lowest of those became N2* + O*, 2.66 eV below the given state, which may be short-lived.", "On PET-MAD 14 of 56 starts of N2O* broke up, so it may split where it reaches the slab, as most of those starts put it in a ready hole in the layer. Its state is only the lowest that stayed whole."]}, "run_times": ["a search for a fragment's layers with the learned potential PET-MAD (226 atoms): 4,236 s on 16 vCPUs (AMD EPYC).", "anneals by molecular dynamics, and relaxations with a learned potential, and not DFT (170 atoms): 142 s on one shared H100.", "relaxations with a learned potential, and not DFT, 2 runs (170 to 173 atoms): 2 to 3 s each on one shared H100.", "rev-vdW-DF2 relaxation of a slab in our DFT code, 9 runs (170 to 173 atoms): 277 to 4,767 s each on 16 vCPUs (AMD EPYC, Intel Xeon).", "a run of our DFT code that needed more memory, 4 runs (170 to 173 atoms): 253 to 639 s each on 16 vCPUs (AMD EPYC, Intel Xeon).", "rev-vdW-DF2 single point on a slab in our DFT code, with a search for lower electronic states, 4 runs (170 to 173 atoms): 303 to 405 s each on 32 vCPUs (AMD EPYC).", "a search for a fragment's poses with the learned potential PET-MAD (103 atoms): 1,418 s on 16 vCPUs (Intel Xeon).", "a search for a fragment's poses among spectators with the learned potential PET-MAD (173 atoms): 1,914 s on 16 vCPUs (AMD EPYC).", "r²SCAN+rVV10 single point on a slab in our DFT code, with a search for lower electronic states, 3 runs (170 to 173 atoms): 377 to 435 s each on 16 vCPUs (AMD EPYC).", "optB88-vdW single point on a slab in our DFT code, with a search for lower electronic states, 3 runs (170 to 173 atoms): 127 to 202 s each on 16 vCPUs (AMD EPYC).", "RPBE single point on a slab in our DFT code, with a search for lower electronic states, 3 runs (170 to 173 atoms): 136 to 212 s each on 16 vCPUs (AMD EPYC, Intel Xeon).", "rev-vdW-DF2 single point on a slab in our DFT code, with a search for lower electronic states (170 atoms): 106 s on 16 vCPUs (AMD EPYC).", "rev-vdW-DF2 force constants of an adsorbate by finite differences in our DFT code (173 atoms): 1,056 s on 16 vCPUs (Intel Xeon).", "rev-vdW-DF2 relaxation with a molecule's height held in our DFT code, with the learned potential PET-MAD choosing the steps, 2 runs (173 atoms): 215 to 216 s each on 16 vCPUs (AMD EPYC)."]}